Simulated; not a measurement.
{"formula": "BaRhIn", "space_group": "C2/m", "property": "relaxed structure and formation energy", "method": {"name": "r²SCAN", "program": "dft", "known_error": "On alloys and other crystals with few anions or none in our tests, it missed measured formation enthalpies by 0.05 eV per atom and volumes by 1.5% on average. Its competing phases and elements may have used any of our builds. Put on one zero, their energies agreed within 0.13 meV per atom in nine of ten, but about one magnetic run in fifty ended in another state."}, "notes": ["A learned potential took the relaxation's first steps, and DFT finished it. No distortion of lower symmetry was looked for, except any that an order of spins or orbitals brings, so the crystal may be unstable against one.", "The hull is built from a list of measured and predicted phases of these elements, in the same method. Most of those were relaxed by a learned potential and then loosely by DFT, which in a few left the potential's cell as it was.", "In our tests the cohesive energies of 22 transition metals missed by 0.4 eV per atom on average, and a compound carries its elements' errors in proportion.", "The states at the Fermi level are averaged over about 0.1 eV.", "The formation energy is relative to bcc Ba, fcc Rh and tetragonal In."], "values": {"formation_energy_eV_per_atom": -0.506, "energy_above_hull_meV_per_atom": 0, "cohesive_energy_eV_per_atom": 3.8, "band_gap_eV": 0.0, "states_at_fermi_level_per_eV_per_atom": 0.6, "unenhanced_sommerfeld_coefficient_mJ_per_K2_per_mol_of_atoms": 1.41, "density_g_per_cm3": 6.9, "volume_Å3_per_atom": 28.48, "magnetic_order": "none", "dimensions_of_bonding": 3, "is_polar": false, "nearest_neighbours_Å": {"Rh–In": 2.69, "Ba–Rh": 2.96}, "neighbours": {"Ba": "4 Rh (1 at 2.96, 1 at 3.25 and 2 at 3.57 Å) and 7 In at 3.65 to 3.86 Å", "Rh": "3 In (2 at 2.69 and 1 at 2.71 Å), 2 Rh at 2.80 Å and 4 Ba (1 at 2.96, 1 at 3.25 and 2 at 3.57 Å)", "In": "3 Rh (2 at 2.69 and 1 at 2.71 Å), 1 In at 3.38 Å and 7 Ba at 3.65 to 3.86 Å"}, "lowest_mixture_of_other_formulas": [{"formula": "Ba3Rh4In4", "space_group": "I-43m", "share_of_atoms": 0.611, "formation_energy_eV_per_atom": -0.53, "structure_is_from": "OQMD"}, {"formula": "Ba2Rh2In", "space_group": "C2/c", "share_of_atoms": 0.278, "formation_energy_eV_per_atom": -0.418, "structure_is_from": "OQMD"}, {"formula": "BaIn", "space_group": "Cmcm", "share_of_atoms": 0.111, "formation_energy_eV_per_atom": -0.579, "structure_is_from": "the Materials Project"}], "energy_above_that_mixture_meV_per_atom": -2}, "structure": {"cell": {"a": 12.794, "b": 4.641, "c": 5.85, "beta": 100.31}, "sites": [["Ba", "4i", 0.1238, 0, 0.33], ["Rh", "4i", 0.2066, 0, 0.8881], ["In", "4i", 0.4017, 0, 0.1584]], "relaxed_in": "r²SCAN", "before_relaxation": {"source": "a calculated one from the Alexandria database", "space_group": "C2/m", "cell": {"a": 13.036, "b": 4.567, "c": 5.963, "beta": 99.81}, "sites": [["Ba", "4i", 0.1238, 0, 0.3287], ["Rh", "4i", 0.212, 0, 0.8805], ["In", "4i", 0.4024, 0, 0.1657]]}}, "notes_on_the_results": {"notes": ["Another structure of this formula, one from Alexandria in space group P2_1/c, lies 2 meV per atom below the crystal, which counts as a tie, and its volume is about 4% larger.", "The relaxed crystal is itself among the listed phases, one from Alexandria.", "No lower state came from starting with parallel or opposed spins."]}, "run_times": {"relaxation_and_ground_state": ["The learned potential PET-MAD, first guess at the structure, which DFT may not use (6 atoms): 17 s on 4 vCPUs (AMD EPYC).", "r²SCAN single point, 9 runs (6 atoms): from 9 s (192 k-points, light settings) to 25 s (192 k-points, spin-polarised, light settings) on 4 vCPUs (AMD EPYC), summing to 2.2 min.", "r²SCAN single point, 4 runs (12 atoms, spin-polarised, light settings): from 6 s to 11 s (both of those: 96 k-points) on 16 vCPUs (AMD EPYC), summing to 33 s.", "r²SCAN relaxation (6 atoms, 240 k-points, 6 steps): 11 s on 16 vCPUs (AMD EPYC).", "r²SCAN single point with band energies (6 atoms, 270 k-points, bands at 341 k-points): 13 s on 16 vCPUs (AMD EPYC).", "Together these used 25 vCPU-minutes."]}}